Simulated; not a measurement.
{"fragment": "cyclo[CH2CH2CHCHCH]", "formula": "C5H7", "face": "Rh(211)", "about": "Part of a network of reactions for the thermal atomic layer deposition of Rh on itself. The slab was cut from the crystal at rev-vdW-DF2's lattice (a = 3.811 Å), and is 8.4 Å thick, with its lowest 50% of atoms held. It has (111) terraces three atoms wide, between (100) steps. In rev-vdW-DF2's tests of this slab with Cl, CO and an adatom, a finer k-mesh than the energies' moved an energy of adsorption by up to 0.02 eV (1.3%), a wider cell (where the site was the same) by 0.006 eV (0.4%), and more held layers by 0.03 eV (1.7%), where the percentages are of those energies' mean size. The clean slab has no moment in rev-vdW-DF2, but r²SCAN+rVV10 has a magnetic state that is 2 meV an atom lower, which isn't used.", "method": "Plane-wave PAW DFT. rev-vdW-DF2 made the structures and vibrations, from starts that learned potentials proposed, and r²SCAN+rVV10, optB88-vdW and RPBE are single points on those structures. optB88-vdW is close kin to rev-vdW-DF2, so their agreement shows little, and RPBE has no dispersion, so it binds large fragments too weakly. A star marks what is adsorbed. Each fragment is alone in its cell on a clean face, where a film that grows is crowded and rough. Energies are electronic, with no zero-point energy unless they say so. The slab is Rh72, with its lowest 36 atoms held, in a cell of 1.07 nm² by 25 Å, with a dipole correction. Its k-mesh is 2×2 shifted for structures and 3×3 for energies, which are extrapolated from a Gaussian smearing of 0.2 eV. Each energy had a search for lower electronic states. rev-vdW-DF2's also tested for a magnet, and the other methods have spin only where it found one. Free molecules and solids were relaxed in rev-vdW-DF2 too, in cells and meshes of their own, and each method has one cutoff for them and the slab. Atoms count as bonded within 1.22 times the sum of their covalent radii plus 0.1 Å, and hollows of different stacking aren't told apart. Wavenumbers are with the slab held still, so by the reduced mass the stretch of a bond to one of its atoms is too low, by up to about half where that atom is much the lighter.", "search": "The learned potential PET-MAD relaxed 112 starts, which were made by docking it at random sites. It then tried 96 changes to the lowest. Another learned potential relaxed 144 more starts. DFT relaxed 4 of the proposed structures.", "known_errors": ["Against 9 binding energies of H, O and small molecules on Ru, Rh and Ir, derived from measurements, the mean absolute error was 0.33 eV (29% of the mean size) in rev-vdW-DF2, 0.49 (43%) in r²SCAN+rVV10, 0.33 (29%) in optB88-vdW and 0.29 (25%) in RPBE. In rev-vdW-DF2, all of them were too strong. RPBE's error is mostly that of NH₃ and two alkanes, which it binds too weakly or not at all. In rev-vdW-DF2, 7 differences between them of over 0.2 eV (0.61 on average) were 25% off, and 100% had the right sign. So rev-vdW-DF2 missed our pass mark (0.2 eV and 25%, with differences under 50% off and 85% right in sign). Trends between faces are barely tested. No measured case had a halogen, a precursor or a large ligand, or was on Mo or a compound.", "A random 75 early fragments were searched again, about three times as hard and from another seed. In rev-vdW-DF2 that found a state over 0.1 eV lower (3% of a mean formation energy) in 6 of them, by at most 0.8 eV. The larger ones among them had had about 50 to 65 starts on PET-MAD, where later ones have 112."], "first_starts_that_became_something_else_on_PET-MAD": {"cyclo[CCH2CH2CHCH]* + H*": 5, "cyclo[CCHCH2CH2CH]* + H*": 4}, "formation_energy_eV": {"reaction": "5 CH4(g) → cyclo[CH2CH2CHCHCH]* + 6.5 H2(g)", "rev-vdW-DF2": 3.11, "r²SCAN+rVV10": 3.48, "optB88-vdW": 3.12, "RPBE": 4.86, "range": "1.75 eV, 48% of their mean size (0.37 eV without RPBE)", "signs": "agree"}, "in_rev-vdW-DF2": {"bonded": "C to 2 Rh; C to 1 Rh (×2)", "bonds_to_the_slab_Å": {"C1–Rh(s)": [2.4, 2.45], "C3–Rh(s)": [2.1], "C11–Rh(s)": [2.11]}, "own_bonds_Å": {"C1–C3": 1.45, "C3–C5": 1.52, "C5–C8": 1.55, "C1–C11": 1.44, "C8–C11": 1.52}, "bader_charge_e": -0.05, "bader_charges_e": {"C1": -0.11, "C3": -0.09, "C5": 0.03, "C8": 0.03, "C11": -0.09}, "work_function_eV": {"clean": 5.15, "with_it": 4.44}, "d_band_centre_of_the_bonded_atoms_when_clean_eV": -1.59, "largest_move_of_a_slab_atom_Å": 0.06, "wavenumbers_cm-1": "45 62 65 149 195 291 376 499 690 717 750 792 809 878 887 917 955 972 1037 1044 1120 1184 1204 1243 1256 1325 1332 1404 1416 2892 2910 2934 2951 3022 3029 3094", "poses_and_their_eV_above_it_on_the_structures_mesh": [["C to 2 Rh; C to 1 Rh (×2)", 0.0], ["C to 1 Rh (×3)", 0.06], ["C to 1 Rh; C to 2 Rh (×2)", 0.15]], "structure_Å": "C1 0.00 0.00 2.06; H2 -0.64 -0.84 2.31; C3 -0.45 1.37 2.07; H4 -1.40 1.62 2.55; C5 0.76 2.27 2.31; H6 0.65 2.75 3.31; H7 0.83 3.10 1.58; C8 1.99 1.34 2.27; H9 2.71 1.63 1.49; H10 2.55 1.37 3.23; C11 1.44 -0.07 2.06; H12 1.94 -0.92 2.54; Rh(s) 1.15 -0.67 0.06; Rh(s) -0.97 1.04 0.06"}, "run_times": ["a search for a fragment's poses with the learned potential PET-MAD (84 atoms): 538 s on 16 vCPUs (Intel Xeon).", "relaxations with a learned potential, and not DFT (84 atoms): 18 s on one shared H100.", "rev-vdW-DF2 relaxation of a slab, 5 runs (72 to 84 atoms): 34 to 614 s each on 16 vCPUs (AMD EPYC, Intel Xeon).", "rev-vdW-DF2 single point on a slab, with a search for lower electronic states, 4 runs (72 to 84 atoms): 25 to 806 s each on 16 vCPUs (AMD EPYC, Intel Xeon).", "r²SCAN+rVV10 single point on a slab, with a search for lower electronic states, 2 runs (72 to 84 atoms): 122 to 255 s each on 16 vCPUs (AMD EPYC).", "optB88-vdW single point on a slab, with a search for lower electronic states, 2 runs (72 to 84 atoms): 38 to 53 s each on 16 vCPUs (AMD EPYC).", "RPBE single point on a slab, with a search for lower electronic states, 2 runs (72 to 84 atoms): 29 to 149 s each on 16 vCPUs (AMD EPYC, Intel Xeon).", "rev-vdW-DF2 force constants of an adsorbate by finite differences in the DFT code, 2 runs (84 atoms): 1,367 to 2,171 s each on 16 vCPUs (Intel Xeon)."]}